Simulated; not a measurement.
{"formula": "Sr3Te2S", "space_group": "I4/mmm", "property": "point defect", "of": {"defect": "interstitial S"}, "method": {"name": "r²SCAN+rVV10 supercell at one k-point, searched from several starting structures in PBEsol, corrected for its size, and set against HSE06's band edges", "program": "VASP 6.6.1, with our DFT code for the band edges and the permittivity, and pydefect 0.10.1 for the correction"}, "notes": ["Charges from 0 to −2 were calculated, in a supercell of 54 atoms whose images lie 13.7 Å apart. There, at one mean-value k-point, away from Γ, VASP relaxed nine defect structures with PBEsol, and then, with r²SCAN+rVV10, the best at each charge that the defect held. A relaxation stops, often at its first step in the second functional, once it is predicted to gain under 4 meV more in the first or 8 meV in the second, and that gain is counted. One that runs out of steps may have up to 50 meV left. The size correction (after Kumagai and Oba) uses a static permittivity of 10.3 to 15.3 by axis.", "The remaining notes are on the crystal's structure and ground state.", "The gap in r²SCAN+rVV10 is typically 20 to 30% too narrow, by our tests.", "With spin–orbit coupling a gap in r²SCAN+rVV10 is usually too narrow, so it needn't be nearer the real one than the gap without."], "caution": "Some of these results are doubtful; see the notes after them.", "values": {"host_band_gap_eV": 2.5, "stable_charges": [0, -2], "further_charges_may_be_stable": true, "transition_levels": [{"charges": "0/-2", "above_valence_band_eV": 2.06, "below_conduction_band_eV": 0.44}], "formation_energy_with_fermi_level_at_valence_band_top_eV": {"0": 0.76, "-1": 3.11, "-2": 4.88}, "formation_energy_with_fermi_level_in_mid_gap_eV": 0.76, "growth_for_these_energies": {"favours_the_defect": "most", "chemical_potentials_from_elements_at_0_K_eV": {"S": -0.9}, "in_equilibrium_with": ["the phases into which the crystal would decompose, in its place", "elemental Te", "solid SrS from the Materials Project", "solid SrTe from the Materials Project"]}, "opposite_growth": {"chemical_potentials_from_elements_at_0_K_eV": {"S": -4.98}, "in_equilibrium_with": ["the phases into which the crystal would decompose, in its place", "elemental Sr", "solid SrS from the Materials Project"], "adds_to_formation_energy_eV": 4.08}, "capture_of_a_carrier": {"charge_before": -2, "captures": "hole", "zero_phonon_line_eV": 1.77, "relaxation_energy_eV": 0.88, "mean_phonon_energy_meV": 22, "huang_rhys_factor": 40.7, "classical_barrier_to_nonradiative_capture_eV": 0.23, "emission_peak_if_radiative_eV": 0.89, "emission_width_at_300_K_eV": 0.52}}, "structure": {"cell": {"a": 4.589, "c": 19.305}, "sites": [["Sr", "2a", 0, 0, 0], ["Sr", "4e", 0, 0, 0.3433], ["Te", "4e", 0, 0, 0.168], ["S", "2b", 0, 0, 0.5]], "relaxed_in": "r²SCAN+rVV10", "starting_structure": "a calculated one from the Alexandria database"}, "ground_state": {"method": "r²SCAN+rVV10", "program": "our DFT code", "energy_above_hull_meV_per_atom": 64, "magnetic_order": "none"}, "notes_on_the_results": {"notes": ["Aligned by the mean electrostatic potential, HSE06's valence-band top lies 0.28 eV below r²SCAN+rVV10's, and its conduction-band bottom 0.15 eV above r²SCAN+rVV10's, whose gap is 2.07 eV with the supercell's settings. These values leave out spin–orbit coupling, which narrows the ground state's gap by 0.26 eV. Unless it is said below, a deep level stays put while those edges move, so its depth changes by that edge's shift.", "The level (0/−2) takes more than one electron at once (negative U), and there the charge −1 lies 0.29 eV higher.", "At a charge of −2, it has 4 Sr at 2.76 to 2.97 Å and 2 S at 3.26 Å, and 2 S atoms have moved 0.9 Å away from it. At a charge of 0, it has 1 S at 2.12 Å, and one S atom has moved 1.1 Å away from it.", "These energies put the crystal 64 meV per atom above its competing phases of other formulas, so it is taken as level with them, which narrows the chemical potentials' range or fixes them. From its element at 0 K, whatever else that would form, it costs 0.90 eV less.", "At a charge of −2 the defect can capture a hole from the valence-band top, which frees 1.77 eV. The atoms then move, by 4.4 amu^½ Å in mass-weighted distance, and give 0.88 eV to phonons, so the emission peaks at 0.89 eV. Of that relaxation, 0.23 eV is the correction for the cell's size, mostly for the ions' polarisation beyond it. The motion and its forces are only those within the cell. By the forces that set off that motion, the phonons' mean energy is 22 meV, and so the Huang–Rhys factor is 41. That makes the band 0.32 eV wide at half its height in the cold, and 0.52 eV at 300 K. The two states' parabolas cross 0.23 eV up, which is the classical barrier to capture without light. Any error in HSE06's gap passes into these energies. This capture is at the level (−1/−2), 1.77 eV above the valence-band top and 0.73 eV below the conduction-band bottom. That isn't among the levels above, since the state at a charge of −1 misses being stable by 0.29 eV where it comes nearest. In that state, with one unpaired electron and 56% of the atoms' spin on one S, it has 4 Sr at 2.80 to 3.30 Å and 2 S at 2.93 to 2.95 Å. Stiff modes rule the phonons' mean energy, so the Huang–Rhys factor is a lower bound. In our tests in GaN, this method's emission peaks were 0.15 to 0.9 eV too low.", "No run was made at a positive charge, since the search stops where PBEsol shows no level of the defect's own for more holes, so such a state isn't ruled out.", "With the Fermi level less than 0.06 eV below the conduction-band bottom its energy is below zero, so it would form until it had pushed the Fermi level back. No growth is in equilibrium with so unstable a crystal. Its own atoms' chemical potentials are on average 0.06 eV higher than those that are used, and one element's may be many times that, which would shift the formation energies, but not the levels.", "Each charge's spin was chosen at a k-point that splits degenerate levels, and in PBEsol unless another came close there, so a higher one may be the true one. Only its likeliest places were calculated, so a lower one may have been missed. Only the nearest neighbours are listed, so longer bonds may be left out. HSE06 often makes so wide a gap too narrow, by a few tenths of an eV or, in the widest, by over 2 eV, so levels may lie further from one edge or both than is given, and one just inside the true gap may be missed. The edges' error also passes into the formation energies of charged states, and of those with a shallow or localised carrier."], "on_the_method": {"known_error": "This sort of defect wasn't checked systematically, but donors' levels deeper than 0.1 eV were 0.4 eV from measured ones on average, and anion vacancies' 0.6 eV; formation energies were 0.5 eV off for Schottky and Frenkel pairs, nearly all in halides, and a like calculation of neutral oxygen vacancies was 0.8 eV off."}}, "run_times": {"this_property": ["Our DFT code, r²SCAN single point, 2 runs (6 atoms): 5 s (75 k-points) and 7 s (243 k-points) on 4 vCPUs (AMD EPYC).", "Our DFT code, r²SCAN single point with band energies, 4 runs (6 atoms): from 5 s (75 k-points, bands at 6 k-points) to 10 s (75 k-points, bands at 50 k-points) on 4 vCPUs, summing to 30 s.", "Our DFT code, HSE06 single point with band energies (6 atoms, 75 k-points, bands at 3 k-points): 66 s on 16 vCPUs (Intel Xeon).", "Our DFT code, r²SCAN DFPT Γ-point phonons, permittivity and Born charges with their ground state (6 atoms, 72 k-points, further k-points of its own for the field's response): 26 s on 16 vCPUs (Intel Xeon).", "pydefect, finite-size charge corrections, 8 runs: 1 to 3 s each on 4 vCPUs (AMD EPYC), summing to 16 s.", "Its runs, timed or not, include those on the perfect crystal, and any on an element, but not those behind its hull of competing phases."]}}